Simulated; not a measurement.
{"formula": "C19H16FN3O", "space_group": "P-1", "property": "relaxed structure and formation energy", "method": {"name": "r²SCAN+rVV10", "program": "dft", "known_error": "On molecular and organic crystals with hydrogen in our tests, none with a Hubbard U, it put 14 formation energies 0.1 eV per atom below their measured enthalpies, and made volumes 5% too small, on average. Its competing phases and elements may have used any of our builds. Put on one zero, their energies agreed within 0.13 meV per atom in nine of ten, but about one magnetic run in fifty ended in another state."}, "notes": ["The hull is built from a list of measured and predicted phases of these elements, in the same method. Most of those were relaxed by a learned potential and then loosely by DFT, which in a few left the potential's cell as it was.", "The formation energy leaves out zero-point energy, which matters with so much hydrogen.", "The cohesive energy is relative to free atoms, and not to free molecules.", "An organic compound can lie far above the hull and still keep, since its bonds change only over high barriers.", "The groups are judged by their atoms' distances, and leave out bonds to metals.", "A label such as C1 counts that element's sites, in the structure's order.", "The formation energy is relative to graphite, H₂ molecules, O₂ molecules, N₂ molecules and F₂ molecules.", "Our list of phases has no other structure of this formula, so none was compared.", "In a crystal of molecules, the gap in r²SCAN+rVV10 was typically 35 to 45% narrower than by G₀W₀ in our tests."], "structure": {"cell": {"a": 6.216, "b": 10.277, "c": 11.816, "alpha": 100.93, "beta": 93.27, "gamma": 92.8}, "sites": [["C", "2i", 0.008, 0.1729, 0.4386], ["C", "2i", -0.0085, 0.6051, 0.8717], ["C", "2i", 0.0326, 0.1813, 0.5539], ["C", "2i", 0.0318, 0.5578, 0.7573], ["C", "2i", 0.0961, 0.1119, 0.2363], ["C", "2i", 0.0987, 0.766, 0.2482], ["C", "2i", 0.1404, 0.7728, 0.3723], ["C", "2i", 0.1591, 0.1243, 0.3541], ["C", "2i", 0.1546, 0.6775, 0.9462], ["C", "2i", 0.2304, 0.0609, 0.1512], ["C", "2i", 0.2278, 0.713, 0.1606], ["C", "2i", 0.2338, 0.58, 0.7162], ["C", "2i", 0.2829, 0.5227, 0.595], ["C", "2i", 0.3644, 0.0849, 0.3852], ["C", "2i", 0.3555, 0.7054, 0.9068], ["C", "2i", 0.3929, 0.6562, 0.7924], ["C", "2i", 0.4283, 0.0205, 0.1862], ["C", "2i", 0.4359, 0.651, 0.1656], ["C", "2i", 0.4987, 0.0317, 0.3014], ["H", "2i", 0.062, 0.858, 0.7884], ["H", "2i", 0.0955, 0.4985, 0.3012], ["H", "2i", 0.1647, 0.4129, 0.096], ["H", "2i", 0.1441, 0.797, 0.5954], ["H", "2i", 0.1789, 0.1547, 0.596], ["H", "2i", 0.1423, 0.4674, 0.5464], ["H", "2i", 0.1845, 0.0529, 0.0601], ["H", "2i", 0.3367, 0.6003, 0.5493], ["H", "2i", 0.3439, 1.0017, 0.6779], ["H", "2i", 0.4117, 0.4536, 0.5945], ["H", "2i", 0.42, 0.0975, 0.4753], ["H", "2i", 0.4308, 0.2736, 0.8097], ["H", "2i", 0.4673, 0.5899, 0.0829], ["H", "2i", 0.4369, 0.5913, 0.2326], ["H", "2i", 0.48, 0.7652, 0.9645], ["H", "2i", 0.4505, 0.3223, 0.2386], ["O", "2i", 0.3143, 0.7383, 0.4096], ["N", "2i", 0.0804, 0.2204, 0.9116], ["N", "2i", 0.0851, 0.1955, 0.8007], ["N", "2i", 0.1113, 0.7234, 0.0631], ["F", "2i", 0.4389, 0.0312, 0.8943]], "relaxed_in": "r²SCAN+rVV10", "before_relaxation": {"source": "a measured one from the Crystallography Open Database", "space_group": "P-1", "cell": {"a": 6.289, "b": 10.887, "c": 11.969, "alpha": 101.14, "beta": 92.63, "gamma": 91.63}, "sites": [["C", "2i", 0.0051, 0.1715, 0.4397], ["C", "2i", 0.0117, 0.605, 0.8807], ["C", "2i", 0.0243, 0.1793, 0.5518], ["C", "2i", 0.0531, 0.5601, 0.7684], ["C", "2i", 0.0983, 0.111, 0.2392], ["C", "2i", 0.1071, 0.7628, 0.2503], ["C", "2i", 0.1455, 0.7708, 0.3738], ["C", "2i", 0.1556, 0.1217, 0.3546], ["C", "2i", 0.1637, 0.6791, 0.951], ["C", "2i", 0.2325, 0.0605, 0.1555], ["C", "2i", 0.2336, 0.7115, 0.1638], ["C", "2i", 0.2455, 0.5862, 0.7249], ["C", "2i", 0.296, 0.5318, 0.6033], ["C", "2i", 0.3548, 0.0807, 0.3833], ["C", "2i", 0.3548, 0.7102, 0.9095], ["C", "2i", 0.3934, 0.663, 0.7971], ["C", "2i", 0.4234, 0.0198, 0.1886], ["C", "2i", 0.4405, 0.6506, 0.165], ["C", "2i", 0.4887, 0.0288, 0.3008], ["H", "2i", 0.0333, 0.8613, 0.7821], ["H", "2i", 0.0508, 0.4889, 0.2793], ["H", "2i", 0.1178, 0.4147, 0.0913], ["H", "2i", 0.1196, 0.7985, 0.5881], ["H", "2i", 0.1478, 0.1526, 0.5839], ["H", "2i", 0.1658, 0.5068, 0.5585], ["H", "2i", 0.1933, 0.0544, 0.0787], ["H", "2i", 0.3722, 0.5938, 0.572], ["H", "2i", 0.3794, 0.9995, 0.6793], ["H", "2i", 0.382, 0.4601, 0.6022], ["H", "2i", 0.3982, 0.0886, 0.4597], ["H", "2i", 0.446, 0.2872, 0.8279], ["H", "2i", 0.4507, 0.5908, 0.0952], ["H", "2i", 0.4511, 0.6085, 0.2284], ["H", "2i", 0.4561, 0.762, 0.9565], ["H", "2i", 0.4775, 0.3165, 0.231], ["O", "2i", 0.3127, 0.7357, 0.4109], ["N", "2i", 0.0687, 0.2209, 0.9061], ["N", "2i", 0.0742, 0.1974, 0.7957], ["N", "2i", 0.1205, 0.7232, 0.0683], ["F", "2i", 0.4437, 0.0313, 0.8918]]}}, "values": {"formation_energy_eV_per_atom": -0.077, "energy_above_hull_meV_per_atom": 255, "cohesive_energy_eV_per_atom": 5.13, "band_gap_eV": 2.7, "gap_is_direct": true, "least_direct_gap_eV": 2.7, "density_g_per_cm3": 1.44, "volume_Å3_per_atom": 9.23, "magnetic_order": "none", "covalent_groups_of_non_metals_per_formula_unit": {"C19H16FN3O": 1}, "dimensions_of_bonding": 0, "is_polar": false, "nearest_neighbours_Å": {"C–H": 1.08, "C–O": 1.24, "N–N": 1.29, "C–F": 1.34, "C–C": 1.35, "C–N": 1.35}, "neighbours": {"C1, C2, C3, C4, C5, C10, C14, C15, C16 and C19": "1 H at 1.08 to 1.09 Å and 2 C at 1.35 to 1.46 Å (C–C–C 118 to 127°)", "C6, C9 and C11": "1 N at 1.35 to 1.42 Å and 2 C at 1.39 to 1.47 Å", "C7": "1 O at 1.24 Å and 2 C at 1.46 Å", "C8 and C12": "3 C at 1.40 to 1.50 Å", "C13 and C18": "3 H at 1.09 Å and 1 C at 1.47 to 1.50 Å", "C17": "1 F at 1.34 Å and 2 C at 1.38 and 1.39 Å", "H1, H2, H3, H4, H5, H6, H7, H8, H9, H10, H11, H12, H13, H14, H15 and H16": "1 C at 1.08 to 1.09 Å", "O": "1 C at 1.24 Å", "N1": "2 N at 1.29 and 1.37 Å (107° apart)", "N2": "1 N at 1.29 Å and 1 C at 1.36 Å (N–N–C 110°)", "N3": "2 C at 1.35 and 1.42 Å and 1 N at 1.37 Å", "F": "1 C at 1.34 Å"}, "lowest_mixture_of_other_formulas": [{"formula": "C", "share_of_atoms": 0.45}, {"formula": "NH4F·NH3", "space_group": "Pca2_1", "share_of_atoms": 0.25, "formation_energy_eV_per_atom": -0.725, "structure_is_from": "the Materials Project"}, {"formula": "NH3·H2O", "space_group": "Pbca", "share_of_atoms": 0.175, "formation_energy_eV_per_atom": -0.675}, {"formula": "CH4", "space_group": "I-43m", "share_of_atoms": 0.125, "formation_energy_eV_per_atom": -0.258, "structure_is_from": "the Materials Project"}], "energy_above_that_mixture_meV_per_atom": 255}, "measured": ["Measured at 295 K: a = 6.289 Å, b = 10.887 Å, c = 11.969 Å, α = 101.14°, β = 92.63° and γ = 91.63° (Abdel-Wahab et al., Acta Crystallographica E, 2013; COD 2237854). The relaxed volume is 8.0% smaller. In the measured cell, the relaxed fractional coordinates put every atom but H within 0.19 Å of its measured place, and every H within 0.45 Å. A measured place of H is often rough, above all where it was found with X-rays, which hardly see H and put it too near the atom that it is bonded to."], "notes_on_the_results": {"notes": ["DFT reaches this structure both by itself and after a learned potential has taken the relaxation's first steps. No distortion of lower symmetry was looked for, except any that an order of spins or orbitals brings, so the crystal may be unstable against one.", "Its volume ends 8% smaller than in the measured structure from which it began. The calculation leaves out thermal and zero-point expansion.", "The strongest bonds, judged by their lengths, form separate C₁₉H₁₆ON₃F groups, and the shortest contact between those is H–H at 2.23 Å. Between atoms other than H it is F–F at 2.77 Å.", "No moments survive from a start with parallel spins.", "The band gap is direct, at a point near k = (0.05, 0.44, −0.24). The valence bands are as high at the zone-boundary point k = (0, 0.5, −0.5), to within 0.01 eV. The conduction bands are as low at Γ, to within 0.01 eV. Here k is in the reciprocal axes of the conventional cell."]}, "run_times": {"relaxation_and_ground_state": ["The learned potential PET-MAD, first guess at the structure, which DFT may not use (80 atoms): 61 s on 4 vCPUs (AMD EPYC).", "r²SCAN+rVV10 single point, 2 runs (80 atoms, spin-polarised): 13 s (12 k-points) and 39 s (16 k-points) on 16 vCPUs.", "r²SCAN+rVV10 relaxation, 4 runs (80 atoms): from 8 s (12 k-points, 2 steps) to 80 s (12 k-points, 15 steps) on 16 vCPUs, summing to 2.6 min.", "r²SCAN+rVV10 single point with band energies, 3 runs (80 atoms, 16 k-points): from 11 s (bands at 15 k-points) to 22 s (bands at 45 k-points) on 16 vCPUs (AMD EPYC), summing to 54 s.", "Together these used 74 vCPU-minutes."]}}